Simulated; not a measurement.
{"material": "amorphous Fe₇₇B₁₃Co₁₀", "nominal_atomic_percent": {"B": 13.0, "Co": 10.0, "Fe": 77.0}, "how_its_cells_were_made": "The learned potential PET-OMat-S 1.0 cooled 4 melts of about 100 atoms (starting temperature 2500 to 2800 K) at 70 to 78 K/ps, with its pressure corrected to DFT's, to 45% of their starting temperature, and then to 300 K in a few ps. VASP, in r²SCAN at one k-point, with collinear spin from a ferromagnetic start, then relaxed each glass's atoms and volume at 0 K. So fast a quench leaves more disorder than a real glass has, and the composition may really crystallise or unmix.", "cell": "Number 2 of 4. One cell's values scatter about the glass's.", "atoms_in_the_cell": {"B": 14, "Co": 10, "Fe": 79}, "structure": {"method": "A learned potential's quench, relaxed in r²SCAN by VASP.", "cubic_cell_side_angstrom": 10.434, "positions_angstrom": {"B": [[5.09, 3.75, 4.63], [4.04, 9.26, 2.83], [10.06, 1.92, 4.34], [6.95, 5.94, 3.27], [5.64, 5.73, 9.81], [2.54, 4.04, 1.0], [9.4, 0.86, 0.57], [6.12, 3.45, 1.42], [8.92, 7.96, 0.18], [3.59, 0.45, 0.44], [9.34, 10.29, 7.85], [7.35, 10.38, 5.0], [1.99, 2.3, 8.59], [9.8, 6.02, 2.48]], "Co": [[10.24, 7.8, 3.86], [10.06, 1.21, 2.41], [1.18, 7.08, 2.05], [7.08, 0.68, 10.39], [3.66, 7.32, 2.33], [2.31, 3.97, 7.18], [7.91, 10.24, 1.92], [10.35, 7.36, 6.22], [4.9, 5.72, 3.92], [0.68, 5.2, 6.09]], "Fe": [[4.45, 4.54, 6.47], [1.5, 9.17, 5.44], [0.12, 2.61, 0.36], [0.63, 4.67, 1.38], [1.73, 2.87, 2.71], [5.68, 1.55, 4.57], [4.33, 3.32, 2.64], [1.68, 4.23, 9.5], [3.75, 5.64, 8.59], [4.97, 9.91, 9.23], [0.88, 9.14, 7.74], [6.81, 3.82, 9.93], [0.92, 6.33, 8.52], [2.85, 5.27, 2.49], [3.54, 9.18, 6.95], [7.48, 7.27, 6.9], [8.79, 6.05, 4.5], [6.14, 2.93, 6.35], [8.15, 2.49, 1.18], [7.79, 1.12, 6.55], [2.43, 6.3, 0.22], [10.24, 1.03, 6.34], [6.77, 5.09, 5.51], [9.32, 4.38, 9.63], [7.67, 6.34, 9.78], [2.08, 6.96, 4.33], [8.07, 8.86, 3.78], [9.24, 7.83, 8.5], [0.88, 8.51, 10.08], [5.78, 5.52, 1.57], [1.29, 0.38, 1.0], [5.93, 7.82, 2.45], [8.95, 3.52, 5.44], [3.45, 2.39, 5.01], [6.6, 7.41, 4.7], [4.34, 4.27, 0.11], [10.09, 6.41, 0.32], [9.18, 9.78, 9.85], [3.59, 0.9, 2.5], [5.28, 9.93, 1.22], [8.2, 4.87, 1.57], [6.85, 3.78, 3.41], [5.97, 9.31, 6.16], [8.2, 7.22, 2.01], [1.9, 9.25, 3.06], [4.92, 6.88, 6.45], [2.45, 6.86, 6.68], [5.73, 7.63, 8.54], [1.54, 0.95, 4.16], [5.01, 1.91, 0.21], [0.5, 0.87, 9.0], [3.04, 8.01, 8.92], [1.03, 3.03, 5.28], [9.56, 3.53, 3.03], [2.72, 0.18, 9.03], [0.1, 3.16, 7.75], [6.17, 1.55, 2.25], [9.99, 9.06, 1.76], [4.07, 2.86, 8.39], [7.99, 3.5, 7.72], [4.76, 7.39, 0.2], [2.6, 2.23, 0.18], [8.06, 1.53, 3.86], [2.19, 1.16, 6.79], [2.97, 8.99, 0.8], [6.32, 1.77, 8.53], [9.06, 5.53, 7.2], [6.23, 5.17, 7.93], [8.73, 1.69, 9.02], [5.85, 9.88, 3.63], [9.89, 10.2, 4.21], [3.68, 10.41, 4.83], [4.78, 0.87, 6.94], [8.84, 9.16, 6.16], [2.87, 4.65, 4.76], [6.99, 8.6, 0.09], [7.28, 9.77, 8.22], [4.12, 8.12, 4.59], [0.64, 5.15, 3.83]]}}, "density": {"method": "The volume that VASP's r²SCAN gave after the learned potential's quench.", "known_error": "Against 31 measured amorphous metals it was 3% high on average, and its root-mean-square error in a change was 9%.", "g_per_cm3": 7.53}}